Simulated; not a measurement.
{"formula": "V6MoRu5", "space_group": "Cmmm", "property": "magnetic ground state among collinear orders", "method": {"name": "r²SCAN", "program": "dft", "known_error": "On metals of V to Ni other than oxides and halides in our tests, it told rightly whether a magnet has a net moment or is an antiferromagnet in 82 of 96, made strong magnets' net moments 14% too large on average, and gave moments to 13 of 22 that have no magnetic order. Its competing phases and elements may have used any of our builds. Put on one zero, their energies agreed within 0.13 meV per atom in nine of ten, but about one magnetic run in fifty ended in another state."}, "notes": ["The moments are spins alone, and a site's is that within a sphere whose radius is about 0.4 of its atom's shortest bond.", "A label such as V1 counts that element's sites, in the structure's order.", "The polarisation is averaged over about 0.1 eV.", "Moments that are too large can reverse the polarisation's sign, as they do in iron.", "In our tests r²SCAN made most magnetic metals' net moments too large, a few by over half. A weak moment can be several times too large, and even a large one may not be real."], "caution": "Some of these results are doubtful; see the notes after them.", "values": {"magnetic_order": "ferromagnetic", "kind_of_order_is_decided_in_this_method": true, "net_moment_μB_per_formula_unit": 2.91, "magnetisation_T": 0.21, "site_moments_μB": {"V1": 0.69, "V2": 0.62, "Mo": -0.33, "Ru1": -0.22, "Ru2": -0.19, "Ru3": -0.16}, "spin_polarisation_at_fermi_level_percent": 65, "list_of_orders": [{"order": "parallel spins", "energy_meV_per_magnetic_atom": 0}, {"order": "spins opposed in all of the Mo–V2 pairs at 2.58 Å, none of the V2–V2 pairs at 3.02 Å and all at 3.04 Å (0.4 μB on V and 0.2 μB on Mo)", "energy_meV_per_magnetic_atom": 17.9}, {"order": "no moments", "energy_meV_per_magnetic_atom": 19.1}]}, "structure": {"cell": {"a": 4.241, "b": 12.755, "c": 6.004}, "sites": [["V", "4k", 0, 0, 0.2483], ["V", "8n", 0, 0.3354, 0.2488], ["Mo", "2b", 0.5, 0, 0], ["Ru", "2c", 0.5, 0, 0.5], ["Ru", "4i", 0, 0.1696, 0], ["Ru", "4j", 0, 0.1682, 0.5]], "relaxed_in": "r²SCAN", "starting_structure": "a calculated one from the Alexandria database"}, "ground_state": {"method": "r²SCAN", "program": "dft", "energy_above_hull_meV_per_atom": 7}, "notes_on_the_results": {"notes": ["By their coarse meshes of k-points, the list's energies can be several meV off.", "The opposed moments on Mo are too small to count in the order's name, and over 0.5 μB they would make it ferrimagnetic.", "This is the lowest state found from 23 collinear starts. The list's distances and energies, per V, are from rougher runs with fewer k-points, on the structure relaxed from parallel spins. With the two compared states relaxed and with the full k-points, the best other state lies 17.0 meV per V higher. The list leaves out further states, from +19.4 up."]}}